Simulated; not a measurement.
{"formula": "YScNi2Zn", "space_group": "Imm2", "property": "relaxed structure and formation energy", "method": {"name": "r²SCAN", "program": "dft", "known_error": "On alloys and other crystals with few anions or none in our tests, it missed measured formation enthalpies by 0.05 eV per atom and volumes by 1.5% on average. Its competing phases and elements may have used any of our builds. Put on one zero, their energies agreed within 0.13 meV per atom in nine of ten, but about one magnetic run in fifty ended in another state."}, "notes": ["A learned potential took the relaxation's first steps, and DFT finished it. No distortion of lower symmetry was looked for, except any that an order of spins or orbitals brings, so the crystal may be unstable against one.", "The hull is built from a list of measured and predicted phases of these elements, in the same method. Most of those were relaxed by a learned potential and then loosely by DFT, which in a few left the potential's cell as it was.", "In our tests the cohesive energies of 22 transition metals missed by 0.4 eV per atom on average, and a compound carries its elements' errors in proportion.", "The states at the Fermi level are averaged over about 0.1 eV.", "Our list of phases has no other structure of this formula, so none was compared."], "values": {"formation_energy_eV_per_atom": -0.443, "energy_above_hull_meV_per_atom": 16, "cohesive_energy_eV_per_atom": 4.23, "band_gap_eV": 0.0, "states_at_fermi_level_per_eV_per_atom": 0.57, "unenhanced_sommerfeld_coefficient_mJ_per_K2_per_mol_of_atoms": 1.34, "density_g_per_cm3": 6.19, "volume_Å3_per_atom": 16.98, "magnetic_order": "none", "dimensions_of_bonding": 3, "is_polar": true, "nearest_neighbours_Å": {"Ni–Ni": 2.41, "Ni–Zn": 2.51, "Sc–Ni": 2.7, "Y–Ni": 2.72}, "neighbours": {"Y": "6 Ni (2 at 2.72 and 4 at 2.87 Å), 4 Zn (2 at 3.06 and 2 at 3.11 Å) and 5 Sc (1 at 3.18 and 4 at 3.42 Å)", "Sc": "6 Ni (2 at 2.70 and 4 at 2.89 Å), 4 Zn (2 at 3.07 and 2 at 3.10 Å) and 5 Y (1 at 3.18 and 4 at 3.42 Å)", "Ni": "2 Ni at 2.41 and 2.83 Å, 2 Zn at 2.51 Å, 3 Sc (1 at 2.70 and 2 at 2.89 Å) and 3 Y (1 at 2.72 and 2 at 2.87 Å)", "Zn": "4 Ni at 2.51 Å, 4 Y (2 at 3.06 and 2 at 3.11 Å) and 4 Sc (2 at 3.07 and 2 at 3.10 Å) [distorted icosahedron]"}, "lowest_mixture_of_other_formulas": [{"formula": "Sc2Ni2Zn", "space_group": "Immm", "share_of_atoms": 0.5, "formation_energy_eV_per_atom": -0.493, "structure_is_from": "OQMD"}, {"formula": "Y2Ni2Zn", "space_group": "Immm", "share_of_atoms": 0.5, "formation_energy_eV_per_atom": -0.426, "structure_is_by_analogy": true}], "energy_above_that_mixture_meV_per_atom": 16}, "structure": {"cell": {"a": 4.153, "b": 5.235, "c": 7.81}, "sites": [["Y", "2a", 0, 0, 0], ["Sc", "2a", 0, 0, 0.4074], ["Ni", "4d", 0, 0.2699, 0.7021], ["Zn", "2b", 0, 0.5, 0.2028]], "relaxed_in": "r²SCAN", "before_relaxation": {"source": "a calculated one from the Open Quantum Materials Database", "space_group": "Imm2", "cell": {"a": 4.194, "b": 5.281, "c": 7.797}, "sites": [["Y", "2a", 0, 0, 0], ["Sc", "2a", 0, 0, 0.4083], ["Ni", "4d", 0, 0.2711, 0.7024], ["Zn", "2b", 0, 0.5, 0.2027]]}}, "notes_on_the_results": {"notes": ["The formation energy is relative to hcp Y (ferromagnetic in r²SCAN, unlike the real metal; the moments lower that metal by about 40 meV per Y atom), hcp Sc (ferromagnetic in r²SCAN, unlike the real metal; the moments lower that metal by about 40 meV per Sc atom), ferromagnetic fcc Ni and hcp Zn.", "No lower state came from starting with parallel or opposed spins."]}, "run_times": {"relaxation_and_ground_state": ["The learned potential PET-OMat, first guess at the structure, which DFT may not use (5 atoms): 8 s on 4 vCPUs (AMD EPYC).", "r²SCAN single point, 8 runs: from 9 s (5 atoms, 432 k-points, light settings) to 39 s (10 atoms, 216 k-points, spin-polarised, light settings) on 4 vCPUs (AMD EPYC), summing to 2.4 min.", "r²SCAN single point, 3 runs (10 atoms, spin-polarised, light settings): from 13 s (216 k-points) to 19 s (288 k-points) on 16 vCPUs (AMD EPYC), summing to 50 s.", "r²SCAN relaxation (5 atoms, 576 k-points, 5 steps): 22 s on 4 vCPUs (AMD EPYC).", "r²SCAN single point with band energies (5 atoms, 576 k-points, bands at 463 k-points): 8 s on 16 vCPUs (AMD EPYC).", "Together these used 27 vCPU-minutes."]}}